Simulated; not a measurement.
{"formula": "Eu5O4(SeO3)2Br3", "space_group": "C2/m", "property": "Bader charges", "method": {"name": "r²SCAN, with Bader's analysis of the density", "program": "our DFT code", "known_error": "In our tests on over 100 crystals, our DFT code's and VASP's mean charges of an element differed by 0.01 e in the median, and by about 0.3 e at most, in perchlorates, where our DFT code's match a calculation with all the electrons."}, "notes": ["Sites are numbered by element in the order of the structure's list, and are given only where an element's atoms differ by 0.05 e or more.", "A Bader charge is not an oxidation state: in a salt it's usually smaller, and in an alloy it also counts how the atoms share the space.", "Our own script averages the atoms' charges, and gives any maximum of the density on a bond between two like atoms of a non-metal or metalloid to those atoms.", "The remaining notes are on the crystal's structure and ground state.", "r²SCAN puts Eu's filled 4f levels too high, which narrows the gap of a compound of divalent Eu or closes it, and its volume can be 5% too small. It also binds trivalent Eu too weakly, by about 0.6 eV for each Eu atom beyond its usual error, in our test against measurement.", "Beside the open 4f shell of trivalent Ce, Eu or Yb, the gap in r²SCAN usually opens at the 4f levels, and was 4 to 8 times too narrow in our tests on five oxides.", "r²SCAN can choose the wrong magnetic order, or give one to a crystal that really has none."], "caution": "The crystal's structure or ground state is in some doubt; see the notes after the results.", "structure": {"cell": {"a": 12.617, "b": 5.471, "c": 10.183, "beta": 87.46}, "sites": [["Eu", "2a", 0, 0, 0], ["Eu", "4i", 0.2943, 0, 0.8949], ["Eu", "4i", 0.3889, 0, 0.2342], ["Se", "4i", 0.0805, 0, 0.3015], ["Br", "2d", 0, 0.5, 0.5], ["Br", "4i", 0.182, 0, 0.6336], ["O", "4i", 0.2086, 0, 0.2516], ["O", "8j", 0.0433, 0.2381, 0.2003], ["O", "8j", 0.1471, 0.2524, 0.9423]], "relaxed_in": "r²SCAN", "starting_structure": "a guess, made by putting other elements into another crystal's structure, and relaxing or resizing it with learned potentials"}, "values": {"mean_charges_e": {"Eu": 2.08, "Se": 2.1, "Br": -0.72, "O": -1.25}, "charges_of_unlike_sites_e": {"O1": -1.22, "O2": -1.23, "O3": -1.28}, "mean_basin_volumes_Å3": {"Eu": 15.6, "Se": 15.1, "Br": 35.8, "O": 13.6}}, "ground_state": {"method": "r²SCAN", "program": "our DFT code", "energy_above_hull_meV_per_atom": 0, "magnetic_order": "ferromagnetic", "kind_of_order_is_decided_in_this_method": false}, "notes_on_the_results": {"notes": ["The remaining notes are on the crystal's structure and ground state.", "One compound that might be among its lowest competing phases, Eu₂O₂(SeO₃) (structure by analogy, space group Aem2, with 32 atoms in its primitive cell), went uncalculated, so the energy above the hull may be too low.", "Its Eu has a moment of about 6 μB, which marks it as trivalent, or nearly so. The real trivalent ion has no moment in its ground state, since its orbital moment, which is left out here, cancels its spin. r²SCAN also puts its one empty majority-spin 4f level at or just above the Fermi level, which closes any real gap or makes it far too narrow.", "The magnetic order is undecided, since the lowest states are too close to rank with confidence."]}, "run_times": {"this_property": ["Our DFT code, r²SCAN single point with Bader charges (20 atoms, 324 k-points, spin-polarised): 3.1 min on 16 vCPUs (AMD EPYC)."]}}